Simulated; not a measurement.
{"formula": "Rh5Pt6Zn", "space_group": "Immm", "property": "electric field gradients and quadrupole couplings", "method": {"name": "r²SCAN", "program": "dft", "known_error": "These runs use the DFT code's usual PAW data, as the ground state did."}, "notes": ["The gradients are for atoms at rest. Vzz is the tensor's principal value of largest size. A coupling is the size of eQVzz/h, for the isotope's tabulated quadrupole moment Q (Stone, IAEA, INDC(NDS)-0833, 2021). A site's number counts its element's sites in the structure's order.", "Spin–orbit coupling is left out, which can move the gradients at and beside Pt. In our tests it moved some heavy elements' by next to nothing, and Bi's in Bi₂Se₃ by over half.", "The gradients are those of the magnetic state, whose order, uneven filling of the orbitals or slight distortion can give a site a gradient or an asymmetry that the structure's symmetry forbids. Where it makes a site's atoms differ, the largest is given. An NQR line leaves out the hyperfine field of that order, which would split it.", "The remaining notes are on the crystal's structure and ground state.", "The magnetic orders were compared without spin–orbit coupling, which is strong on Rh, and can change which is lowest.", "r²SCAN can give a metal moments that are too large, or that the real one lacks, and can choose the wrong order."], "caution": "Some of these results are doubtful; see the notes after them.", "structure": {"cell": {"a": 3.87, "b": 7.767, "c": 11.579}, "sites": [["Rh", "2a", 0, 0, 0], ["Rh", "4i", 0, 0, 0.3332], ["Rh", "4j", 0.5, 0, 0.1644], ["Pt", "4h", 0, 0.2472, 0.5], ["Pt", "8l", 0, 0.2526, 0.1664], ["Zn", "2d", 0.5, 0, 0.5]], "relaxed_in": "r²SCAN", "starting_structure": "a calculated one from the Alexandria database"}, "values": {"sites": {"Rh1": {"Vzz_1e21_V_per_m2": 1.64, "asymmetry": 0.25}, "Rh2": {"Vzz_1e21_V_per_m2": 0.66, "asymmetry": 0.02}, "Rh3": {"Vzz_1e21_V_per_m2": -0.74, "asymmetry": 0.11}, "Pt1": {"Vzz_1e21_V_per_m2": -2.81, "asymmetry": 0.42, "Vzz_axis": "along c"}, "Pt2": {"Vzz_1e21_V_per_m2": -1.67, "asymmetry": 0.9, "Vzz_axis": "along a"}, "Zn": {"Vzz_1e21_V_per_m2": 0.26, "asymmetry": 0.19, "isotope": "67Zn", "quadrupole_coupling_size_MHz": 0.769, "highest_NQR_line_MHz": 0.229}}}, "ground_state": {"method": "r²SCAN", "program": "dft", "energy_above_hull_meV_per_atom": 24, "magnetic_order": "ferromagnetic"}, "notes_on_the_results": {"notes": ["By Löwdin's projections in the DFT code, Pt1's d orbitals hold 8.93 electrons, and dxy + dx²−y² − (dxz + dyz)/2 − dz² is +0.08, with z along the axis of Vzz; Pt2's d orbitals hold 8.91 electrons, and dxy + dx²−y² − (dxz + dyz)/2 − dz² is +0.05, with z along the axis of Vzz. These counts move charge from anions to cations, so they compare only between sites with like neighbours, and to about 0.03 electron. A positive imbalance makes Vzz more positive, but uneven p orbitals, which aren't counted, often outweigh it.", "The gradient at Pt1 and Pt2 is what is left of large parts that cancel.", "At Rh1, Rh2, Rh3 and Zn, a coarser mesh of k-points may change the gradient by up to a quarter, or by 0.04 × 10²¹ V/m² where it is small.", "We haven't compared a gradient at Pt1 and Pt2 with measurement, so the known error doesn't cover it.", "Where the asymmetry is near 1, Vzz's sign and axis say little."]}, "run_times": {"this_property": ["r²SCAN single point with electric field gradients (12 atoms, 1,080 k-points, spin-polarised): 2.5 min on 16 vCPUs (Intel Xeon).", "r²SCAN single point with electric field gradients on a coarser k-mesh as a check (12 atoms, 540 k-points, spin-polarised): 84 s on 16 vCPUs (Intel Xeon).", "r²SCAN single point (12 atoms, 640 k-points, spin-polarised): 1.8 min on 16 vCPUs (Intel Xeon).", "Together these used 91 vCPU-minutes."]}}